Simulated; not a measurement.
{"formula": "LaB6", "space_group": "Pm-3m", "property": "formation and cohesive energy", "units": {"formation energy": "eV per atom", "cohesive energy": "eV per atom"}, "notes": ["The measured volume is a single paper's, mostly at room temperature, and other papers' can differ from it by 1 or 2%.", "These energies are for 0 K, without zero-point motion, and without spin–orbit coupling unless their method names it.", "The starting structure is a measured one from the Crystallography Open Database, with 7 atoms in the primitive cell.", "A method without structure_from relaxed the crystal itself. Its time sums all of its runs on this crystal, with any search of magnetic orders. A method with structure_from starts from that ground state, whose runs its time leaves out, and so does one with relaxed_again_from, which then relaxes the crystal by its own method. Runs on elements and free atoms, which many crystals share, are mostly left out too. Machines differ, so like runs' times can differ severalfold. K-points are counted before symmetry."], "calculated": {"the local density approximation": [{"method": "LDA", "program": "our DFT code", "notes": ["Its PAW files were made for PBE, and in tests two programs' LDA formation energies typically differed by 0.01 eV per atom, and by 0.02 in oxides."], "values": {"formation energy": -0.57}, "volume_above_measured_percent": -4.2, "vCPU_hours": 0.014, "longest_run": "Our DFT code, LDA relaxation (7 atoms, 9×9×9 k-mesh, 5 steps): 3 s on 4 vCPUs (AMD EPYC)"}], "GGAs": [{"method": "AM05", "program": "VASP 6.6.1", "values": {"formation energy": -0.557}, "volume_above_measured_percent": -2.0}, {"method": "BLYP", "program": "our DFT code", "values": {"formation energy": -0.561}, "volume_above_measured_percent": 2.2, "vCPU_hours": 0.018, "longest_run": "Our DFT code, BLYP relaxation (7 atoms, 500 k-points, 6 steps): 4 s on 4 vCPUs (AMD EPYC)"}, {"method": "PBE", "program": "VASP 6.6.1", "values": {"formation energy": -0.56}, "volume_above_measured_percent": -0.3}, {"method": "PBE", "program": "our DFT code", "values": {"formation energy": -0.561}, "volume_above_measured_percent": -0.1, "vCPU_hours": 0.016, "longest_run": "Our DFT code, PBE relaxation (7 atoms, 500 k-points, 5 steps): 5 s on 4 vCPUs (AMD EPYC)"}, {"method": "PBEsol", "program": "our DFT code", "values": {"formation energy": -0.564}, "volume_above_measured_percent": -1.9, "vCPU_hours": 0.017, "longest_run": "Our DFT code, PBEsol relaxation (7 atoms, 500 k-points, 5 steps): 5 s on 4 vCPUs (AMD EPYC)"}, {"method": "PBEsol", "program": "VASP 6.6.1", "values": {"formation energy": -0.563}, "volume_above_measured_percent": -2.0}, {"method": "revPBE", "program": "our DFT code", "values": {"formation energy": -0.555}, "volume_above_measured_percent": 1.3, "vCPU_hours": 0.014, "longest_run": "Our DFT code, revPBE relaxation (7 atoms, 500 k-points, 6 steps): 4 s on 4 vCPUs (AMD EPYC)"}, {"method": "RPBE", "program": "our DFT code", "values": {"formation energy": -0.553}, "volume_above_measured_percent": 1.8, "vCPU_hours": 0.017, "longest_run": "Our DFT code, RPBE relaxation (7 atoms, 500 k-points, 6 steps): 6 s on 4 vCPUs (AMD EPYC)"}], "GGAs with dispersion forces": [{"method": "BEEF-vdW", "program": "VASP 6.6.1", "values": {"formation energy": -0.565}, "volume_above_measured_percent": 0.1}, {"method": "optB86b-vdW", "program": "VASP 6.6.1", "values": {"formation energy": -0.577}, "volume_above_measured_percent": -0.6}, {"method": "optB88-vdW", "program": "VASP 6.6.1", "values": {"formation energy": -0.582}, "volume_above_measured_percent": -0.1}, {"method": "PBE+D3", "program": "our DFT code", "values": {"formation energy": -0.583}, "volume_above_measured_percent": -2.4, "vCPU_hours": 0.012, "longest_run": "Our DFT code, PBE+D3 relaxation (7 atoms, 500 k-points, 5 steps): 3 s on 4 vCPUs (AMD EPYC)"}, {"method": "rev-vdW-DF2", "program": "VASP 6.6.1", "values": {"formation energy": -0.573}, "volume_above_measured_percent": -0.9}, {"method": "revPBE+D3", "program": "our DFT code", "values": {"formation energy": -0.59}, "volume_above_measured_percent": -3.0, "vCPU_hours": 0.018, "longest_run": "Our DFT code, revPBE+D3 relaxation (7 atoms, 500 k-points, 5 steps): 6 s on 4 vCPUs (AMD EPYC)"}, {"method": "rVV10", "program": "VASP 6.6.1", "values": {"formation energy": -0.555}, "volume_above_measured_percent": 0.5}, {"method": "vdW-DF-cx", "program": "VASP 6.6.1", "values": {"formation energy": -0.575}, "volume_above_measured_percent": -0.8}, {"method": "vdW-DF2", "program": "VASP 6.6.1", "values": {"formation energy": -0.554}, "volume_above_measured_percent": 2.7}, {"method": "vdW-DF3-opt2", "program": "VASP 6.6.1", "values": {"formation energy": -0.574}, "volume_above_measured_percent": -1.3}], "meta-GGAs": [{"method": "LAK", "program": "VASP 6.6.1", "values": {"formation energy": -0.588}, "volume_above_measured_percent": 1.0, "notes_on_the_results": {"notes": ["Its formation energy is from double hcp La (space group P6_3/mmc, antiferromagnetic in LAK, unlike the real metal) and α-rhombohedral B (space group R-3m)."]}}, {"method": "MS2", "program": "VASP 6.6.1", "values": {"formation energy": -0.565}, "volume_above_measured_percent": -1.7}, {"method": "revTPSS", "program": "VASP 6.6.1", "notes": ["In our tests this functional took one or more elements, which it isn't run on, to energies that seem too low by over 0.1 eV per atom. A compound could do the same."], "values": {"formation energy": -0.593}, "volume_above_measured_percent": -1.6}, {"method": "r²SCAN", "program": "our DFT code", "values": {"formation energy": -0.628, "cohesive energy": 6.5}, "volume_above_measured_percent": -0.3, "vCPU_hours": 0.022, "longest_run": "Our DFT code, r²SCAN relaxation (7 atoms, 500 k-points, 5 steps): 7 s on 4 vCPUs (AMD EPYC)"}, {"method": "r²SCAN", "program": "VASP 6.6.1", "values": {"formation energy": -0.63, "cohesive energy": 6.47}, "volume_above_measured_percent": -0.4}, {"method": "r²SCAN", "program": "ABINIT 10.8.3", "values": {"formation energy": -0.619}, "volume_above_measured_percent": 0.0}, {"method": "r²SCAN+D3", "program": "our DFT code", "values": {"formation energy": -0.637}, "volume_above_measured_percent": -1.4, "vCPU_hours": 0.026, "longest_run": "Our DFT code, r²SCAN+D3 relaxation (7 atoms, 500 k-points, 5 steps): 8 s on 4 vCPUs (AMD EPYC)"}, {"method": "r²SCAN+D4", "program": "our DFT code", "values": {"formation energy": -0.641}, "volume_above_measured_percent": -1.2, "vCPU_hours": 0.026, "longest_run": "Our DFT code, r²SCAN+D4 relaxation (7 atoms, 500 k-points, 5 steps): 8 s on 4 vCPUs (AMD EPYC)"}, {"method": "r²SCAN+rVV10", "program": "our DFT code", "values": {"formation energy": -0.634, "cohesive energy": 6.64}, "volume_above_measured_percent": -0.7, "vCPU_hours": 0.028, "longest_run": "Our DFT code, r²SCAN+rVV10 relaxation (7 atoms, 500 k-points, 5 steps): 7 s on 4 vCPUs (AMD EPYC)"}, {"method": "SCAN", "program": "VASP 6.6.1", "values": {"formation energy": -0.601}, "volume_above_measured_percent": -1.0}], "hybrid functionals": [{"method": "B3LYP", "program": "our DFT code", "values": {"formation energy": -0.588}, "volume_above_measured_percent": 0.5, "vCPU_hours": 0.22, "longest_run": "Our DFT code, B3LYP relaxation (7 atoms, 256 k-points, 5 steps): 44 s on 16 vCPUs (Intel Xeon)"}, {"method": "HSE06", "program": "our DFT code", "values": {"formation energy": -0.595}, "volume_above_measured_percent": -1.2, "vCPU_hours": 0.55, "longest_run": "Our DFT code, HSE06 relaxation (7 atoms, 256 k-points, 4 steps): 2.0 min on 16 vCPUs (Intel Xeon)"}, {"method": "HSE06", "program": "VASP 6.6.1", "values": {"formation energy": -0.596}, "volume_above_measured_percent": -1.4}, {"method": "HSE06+D3", "program": "our DFT code", "values": {"formation energy": -0.637}, "volume_above_measured_percent": -3.9, "vCPU_hours": 0.27, "longest_run": "Our DFT code, HSE06+D3 relaxation (7 atoms, 256 k-points, 5 steps): 55 s on 16 vCPUs (Intel Xeon)"}, {"method": "HSEsol", "program": "our DFT code", "values": {"formation energy": -0.599}, "volume_above_measured_percent": -2.4, "vCPU_hours": 0.17, "longest_run": "Our DFT code, HSEsol relaxation (7 atoms, 256 k-points, 5 steps): 33 s on 16 vCPUs (AMD EPYC)"}, {"method": "PBE0", "program": "our DFT code", "values": {"formation energy": -0.597}, "volume_above_measured_percent": -1.3, "vCPU_hours": 0.15, "longest_run": "Our DFT code, PBE0 relaxation (7 atoms, 256 k-points, 4 steps): 28 s on 16 vCPUs (AMD EPYC)"}, {"method": "r²SCAN0", "program": "our DFT code", "values": {"formation energy": -0.643}, "volume_above_measured_percent": -1.2, "vCPU_hours": 0.31, "longest_run": "Our DFT code, r²SCAN0 relaxation (7 atoms, 256 k-points, 4 steps): 64 s on 16 vCPUs (AMD EPYC)"}, {"method": "r²SCANh", "program": "our DFT code", "values": {"formation energy": -0.634}, "volume_above_measured_percent": -0.6, "vCPU_hours": 0.16, "longest_run": "Our DFT code, r²SCANh relaxation (7 atoms, 256 k-points, 4 steps): 30 s on 16 vCPUs (AMD EPYC)"}]}, "without_a_value": [{"methods": ["r²SCAN-L in VASP"], "why": "Our set-up doesn't run it."}, {"methods": ["OFR2 in VASP"], "why": "Our set-up doesn't run it."}]}